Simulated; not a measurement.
{"formula": "Zr2RuAu", "space_group": "P4/mmm", "property": "optical response and colour of a metal", "method": {"name": "r²SCAN", "program": "dft", "known_error": "In our tests on 21 metals, its reflectance near 633 nm missed the measured one by 4 percentage points in the median, but by 19 to 28 in copper, TiN and AuAl₂, and in an earlier test by 38 in VN."}, "notes": ["The spectrum is that of independent particles, without local fields or spin–orbit coupling. The free electrons' damping isn't calculated, but taken as 0.1 eV. The transitions between bands are smeared by 0.1 eV, and their lifetimes, which would smooth peaks and dips, are left out.", "A reflectance is a flat surface's at normal incidence, and the colour is that of its mirror reflection in daylight. They and ε are means over polarisations. The film is free-standing and has that mean ε, and the sunlight is AM1.5G. The sphere is far smaller than the wavelength, and a value for a range is a mean over photon energy. The dip is the lowest clear local minimum from 390 to 750 nm, and its place is only rough.", "r²SCAN puts the filled d bands of Au too high, so any transitions from them begin too low, in a true metal by some tenths of an eV.", "The lowest plasmon is taken as the first energy at which ε₁ rises through zero with an ε₂ under 2, or under 5 if that zero is sharp. The strongest peak of energy loss can lie far higher. Over 8 eV ε₁ often grazes zero, so the plasmon can be many eV wide, and another zero could have counted. Its energy hasn't been tested against measurement."], "structure": {"cell": {"a": 3.226, "c": 7.171}, "sites": [["Zr", "2g", 0, 0, 0.2304], ["Ru", "1c", 0.5, 0.5, 0], ["Au", "1d", 0.5, 0.5, 0.5]], "relaxed_in": "r²SCAN", "starting_structure": "a calculated one from the Alexandria database"}, "values": {"unscreened_plasma_energy_of_free_electrons_eV": 4.98, "least_unscreened_plasma_energy_over_polarisations_eV": 4.42, "polarisation_of_plasmon_and_onset": "across c", "lowest_plasmon_eV": 11.82, "interband_onset_eV": null, "reflectance_percent": {"450 nm": 43, "550 nm": 48, "633 nm": 54, "650 nm": 55}, "permittivity_at_633_nm": {"ε1": -2.4, "ε2": 16}, "dip_in_reflectance": {"wavelength_nm": 440, "reflectance_percent": 42}, "interband_ε2": {"0.5 eV": 46, "0.75 eV": 39, "1 eV": 43, "1.25 eV": 33, "1.5 eV": 23, "2 eV": 15, "3 eV": 13, "5 eV": 11}, "plasmonic_quality_−ε1/ε2_at_633_nm": 0.15, "colour_CIELAB": {"L*": 75, "a*": 2, "b*": 5, "C*": 6}, "sunlight_absorbed_by_an_opaque_piece_percent": 41, "daylight_through_a_10_nm_film_percent": 30, "width_of_hyperbolic_range_eV": 0.0, "absorption_of_a_small_sphere_in_water_um2_per_um3": {"400 to 700 nm": 16, "700 to 1350 nm": 5.2}, "mean_interband_ε2_from_800_to_2500_nm": 36}, "ground_state": {"method": "r²SCAN", "program": "dft", "energy_above_hull_meV_per_atom": 79, "magnetic_order": "none"}, "notes_on_the_results": {"notes": ["The free electrons' plasma energy is 4.98 eV (5.2 across c and 4.4 along c). The plasmon is given for light polarised across c, where the crystal conducts best. That polarisation's ε₁ first rises through zero at 2.04 eV, but with an ε₂ of 16 that is too damped to count as a plasmon. The lowest zero that is sharp, or has little loss, is the plasmon at 11.82 eV.", "Up to 8 eV, the mean ε₂ of the transitions between bands has local peaks of 17 at 3.6 eV and 13 at 5.7 eV. For light polarised across c, the ε₂ of the transitions between bands is already over 1 at 0.3 eV, the lowest energy that is looked at, so no onset is given. A clear window, in which it stays under 1 just above the plasmon, is looked for only where the plasmon lies under 5 eV.", "At 633 nm, depending on the polarisation, it reflects 52% across c and 58% along c, a contrast of 6 points.", "The absorption of a small sphere of it in water has no strong, clear peak between 0.5 and 5 eV, but rises to 48 μm² per μm³ by 5 eV. The sphere's plasmon needs ε₁ near −3.5 and a small ε₂.", "From 0.76 eV to 1.22 eV, ε₁ is negative for one polarisation and positive for another, and that is the widest of several such stretches. But to count as hyperbolic it has to be larger in size than ε₂ in both, and no such range is 0.05 eV wide. Within that stretch it comes nearest at 0.96 eV, where ε is −15 + 46i across c and 4.4 + 45i along c."]}, "run_times": {"this_property": ["r²SCAN single point with independent-particle optics (4 atoms, 768 k-points, 192-point k-mesh for the optics, 69 bands, k·p interpolation between the k-points): 32 s on 4 vCPUs (AMD EPYC)."]}}